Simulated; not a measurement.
{"formula": "Cu7Ag", "space_group": "I4/mmm", "property": "orbital make-up of the electronic states", "method": {"name": "r²SCAN, with Löwdin's projections of the states", "program": "our DFT code", "known_error": "In our tests on 61 crystals, our DFT code and VASP agreed within 0.05 eV on a centre and 1 point on a share nine times in ten, but another choice of orbitals often changes a share by 10 to 60% of itself, and typically moves a centre by 0.1 eV, or by 0.3 for an early metal's d and 0.7 for a metal's p."}, "notes": ["Our DFT code projects the states on free atoms' orbitals, made orthogonal by Löwdin's method, and our own script averages over energy, so counts and shares are approximate.", "A shell's centre is the mean energy of the middle 80% of its filled states, over all its element's atoms, and its marks are the means around their 10% and 90% points. Its count includes its share of the bonds, so a formally empty shell has one too.", "Energies are from the Fermi level, and states are counted down to −12 eV. A shell may have gaps between its marks, so its centre is a mean and needn't be a level. Weight in a distant band can pull a mark far out, and the centre too.", "Densities of states are of both spins, and are converged to about 5%, except beside narrow peaks and in dips. Those at the Fermi level are averaged over about 0.1 eV, so beside a steep edge they take in its tail."], "caution": "Some of these results are doubtful; see the notes after them.", "structure": {"cell": {"a": 3.659, "c": 14.571}, "sites": [["Cu", "2a", 0, 0, 0], ["Cu", "4e", 0, 0, 0.2501], ["Cu", "8g", 0, 0.5, 0.1314], ["Ag", "2b", 0, 0, 0.5]], "relaxed_in": "r²SCAN", "starting_structure": "a calculated one from the Open Quantum Materials Database"}, "values": {"filled_shells": {"Cu 3d": {"electrons_per_atom": 9.8, "centre_eV": -2.92, "lower_mark_eV": -4.5, "upper_mark_eV": -1.8}, "Ag 4d": {"electrons_per_atom": 9.8, "centre_eV": -5.48, "lower_mark_eV": -6.4, "upper_mark_eV": -2.9}}, "states_at_the_fermi_level_per_eV_per_atom": 0.27, "mean_states_per_eV_per_atom_in_ranges_from_the_fermi_level": {"−1.5 to 0 eV": 0.32, "−0.3 to 0 eV": 0.28, "0 to 0.3 eV": 0.29, "0 to 1.5 eV": 0.26}, "shares_at_the_fermi_level_percent": {"Cu 3d": 29, "Ag 4d": 2, "the rest": 68}, "states_at_the_fermi_level_per_eV_per_atom_of_its_element": {"Cu 3d": 0.091, "Ag 4d": 0.054}}, "ground_state": {"method": "r²SCAN", "program": "our DFT code", "energy_above_hull_meV_per_atom": 55, "magnetic_order": "none"}, "notes_on_the_results": {"notes": ["Within 1.5 eV of the Fermi level the density of states, per eV and atom and averaged over about 0.1 eV, is highest (0.48) at the lower end of that range. Within 1.5 eV of the Fermi level it is lowest (0.23) at +0.90 eV.", "The rest of the states lies in shells that aren't named, such as most elements' outer s, or in no orbital, as between the atoms. At the Fermi level it is so large that the named shells are a poor description. Most metals' empty p shells aren't projected on, so their neighbours' counts and shares take in part of that weight."]}, "run_times": {"this_property": ["Our DFT code, r²SCAN single point with density of states (8 atoms, 10×10×10 k-mesh, 19×19×19 k-mesh for the density of states): 29 s on 16 vCPUs (AMD EPYC)."]}}